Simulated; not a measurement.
{"formula": "Fe3Ti(PO4)6", "space_group": "R3", "property": "band gap", "method": {"name": "HSE06, without phonons or spin–orbit coupling", "program": "dft", "known_error": "In our tests on 44 magnetic insulators of 3d metals, HSE06 missed the measured gap, mostly an edge of absorption, by 0.7 eV on average, and was usually too wide."}, "notes": ["The least direct gap is taken within one spin.", "HSE06's band edges were sought on its k-mesh, at points where the ground state's bands lie at or near their edges, and where its own levels pointed to a narrower gap. So a place that symmetry doesn't fix is usually taken from those bands, and is only rough.", "HSE06 can hold up moments and open a false gap in a compound that is really a metal, as many with one d electron or a mixed valence are.", "Coordinates of k are in the reciprocal axes of the conventional cell.", "The remaining notes are on the crystal's structure and ground state.", "r²SCAN+U can choose the wrong magnetic order, or give one to a crystal that really has none."], "caution": "The crystal's structure or ground state is in some doubt; see the notes after the results.", "structure": {"cell": {"a": 8.592, "c": 22.064}, "sites": [["Fe", "3a", 0, 0, 0], ["Fe", "3a", 0, 0, 0.2204], ["Fe", "3a", 0, 0, 0.5044], ["Ti", "3a", 0, 0, 0.7212], ["P", "9b", 0.0495, 0.3791, 0.2802], ["P", "9b", 0.049, 0.6696, 0.7796], ["O", "9b", -0.0024, 0.8147, 0.7713], ["O", "9b", 0.007, 0.821, 0.0566], ["O", "9b", 0.0406, 0.2062, 0.5578], ["O", "9b", 0.0782, 0.2191, 0.2697], ["O", "9b", 0.1348, 0.4819, 0.6188], ["O", "9b", 0.1786, 0.7282, 0.1238], ["O", "9b", 0.1527, 0.4802, 0.3369], ["O", "9b", 0.181, 0.7233, 0.8326]], "relaxed_in": "r²SCAN+U (U = 2.5 eV on Fe and 1.4 eV on Ti)", "starting_structure": "a calculated one from the Alexandria database"}, "values": {"band_gap_eV": 0.59, "gap_type": "indirect, but nearly direct", "valence_top_at": "Γ", "conduction_bottom_at": "near k = (0, 0, 0.43)", "least_direct_gap_eV": 0.61, "least_direct_gap_at": "near k = (0, 0, 0.43)", "sizes_of_the_largest_moments_within_atomic_spheres_μB": {"Fe": 4.09, "O": 0.38}}, "ground_state": {"method": "r²SCAN+U", "program": "dft", "energy_above_hull_meV_per_atom": 157, "band_gap_eV": 0.0, "magnetic_order": "ferromagnetic", "kind_of_order_is_decided_in_this_method": false}, "notes_on_the_results": {"notes": ["At their nearest, the two edges' k-points lie 0.12 Å⁻¹ apart.", "Both edges belong to the minority spin.", "The structure was relaxed as a metal's, since r²SCAN+U leaves it no gap.", "The remaining notes are on the crystal's structure and ground state.", "The magnetic order is undecided, since the lowest states are too close to rank with confidence.", "The gap depends on the order: in r²SCAN+U and on the same k-points, another state, with opposed spins and no net moment, has a gap of 0.20 eV.", "The Fe ions lie on a symmetry axis and, by a rough count from the net moment, may have their d level partly filled. Uniform strains that split it led to no clearly lower state, but no run started from a Jahn–Teller distortion that alternates from ion to ion. So r²SCAN+U could have missed a gap that needs such a distortion, or an order of the orbitals or charges.", "The crystal comes out as a metal with its U, which suits insulators: a U favours moments, and an order of charges or orbitals that would open a gap can be missed."]}, "run_times": {"this_property": ["HSE06 single point with band energies, 4 runs (34 atoms, 50 k-points, spin-polarised): from 2.7 min (bands at 6 k-points) to 3.2 min (bands at 7 k-points) on 32 vCPUs (AMD EPYC), summing to 12 min.", "PBEsol+U single point, 2 runs (34 atoms, 9 k-points, spin-polarised): 18 to 25 s each on 4 vCPUs (AMD EPYC).", "PBEsol+U search for the lowest filling of the orbitals (34 atoms, 9 k-points, spin-polarised, light settings): 87 s on 4 vCPUs (AMD EPYC).", "Together these used 6.3 vCPU-hours."]}}